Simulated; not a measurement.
{"formula": "Ba2InTaO6", "space_group": "Fm-3m", "property": "point defect", "of": {"defect": "K on Ba's site"}, "method": {"name": "r²SCAN supercell at one k-point, searched from several starting structures in PBEsol, relaxed in VASP, given its energies by single points in our DFT code, corrected for its size, and set against HSE06's band edges", "program": "VASP 6.6.1 for the supercells' structures, with our DFT code for their energies, our DFT code for the band edges and the permittivity, and pydefect 0.10.1 for the correction", "known_error": "Twenty-four acceptors' levels were 0.26 eV from measured ones on average, and mostly too deep, and localised holes were up to 0.8 eV too deep; formation energies were 0.5 eV off for Schottky and Frenkel pairs, nearly all in halides, and a like calculation of neutral oxygen vacancies was 0.8 eV off. All those tests but the oxygen vacancies' had VASP's energies for the supercells, and not our DFT code's. The cells weren't relaxed again in our DFT code, which would usually change the energies only slightly. A capture's relaxation and emission peak are more sensitive to that."}, "notes": ["Charges from +1 to −1 were calculated, in a supercell of 60 atoms whose images lie 10.2 Å apart. There, at one mean-value k-point, away from Γ, VASP relaxed nine defect structures with PBEsol, and then, with r²SCAN, the best at each charge that the defect held. A relaxation stops, often at its first step in the second functional, once it is predicted to gain under 4 meV more in the first or 8 meV in the second, and that gain is counted. One that runs out of steps may have up to 50 meV left. The size correction (after Kumagai and Oba) uses a static permittivity of 26.", "The remaining notes are on the crystal's structure and ground state.", "In a wide-gap oxide of Ti, V, Nb, Ta, Mo or W, the gap in r²SCAN is typically 0 to 15% below the measured edge of absorption, by our tests."], "caution": "Some of these results are doubtful; see the notes after them.", "values": {"host_band_gap_eV": 5.88, "stable_charges": [1, 0, -1], "transition_levels": [{"charges": "+1/0", "above_valence_band_eV": null, "below_conduction_band_eV": null}, {"charges": "0/-1", "above_valence_band_eV": 0.66, "below_conduction_band_eV": 5.22, "kind": "hole localised at the defect"}], "formation_energy_with_fermi_level_at_valence_band_top_eV": {"+1": 1.33, "0": 1.54, "-1": 2.19}, "formation_energy_with_fermi_level_in_mid_gap_eV": -0.75, "growth_for_these_energies": {"favours_the_defect": "most", "chemical_potentials_from_elements_at_0_K_eV": {"K": -2.09, "Ba": -5.47}, "in_equilibrium_with": ["O₂ gas at 1000 K and 1 bar", "solid In₂O₃ from the Materials Project", "solid KInO₂ from the Materials Project", "solid K₂BaTa₂O₇ from OQMD"]}, "unpaired_electrons": {"+1": 0, "0": 1, "-1": 0}, "capture_of_a_carrier": {"charge_before": 0, "captures": "electron", "zero_phonon_line_eV": 5.22, "relaxation_energy_eV": 1.03, "mean_phonon_energy_meV": 48, "huang_rhys_factor": 21.6, "classical_barrier_to_nonradiative_capture_eV": 4.27, "emission_peak_if_radiative_eV": 4.19, "emission_width_at_300_K_eV": 0.61}}, "structure": {"cell": {"a": 8.305}, "sites": [["Ba", "8c", 0.25, 0.25, 0.25], ["In", "4a", 0, 0, 0], ["Ta", "4b", 0.5, 0.5, 0.5], ["O", "24e", 0.2604, 0, 0]], "relaxed_in": "r²SCAN", "starting_structure": "a calculated one from the Materials Project"}, "ground_state": {"method": "r²SCAN", "program": "our DFT code", "energy_above_hull_meV_per_atom": 0, "magnetic_order": "none"}, "notes_on_the_results": {"notes": ["Aligned by the mean electrostatic potential, HSE06's valence-band top lies 0.76 eV below r²SCAN's, and its conduction-band bottom 0.33 eV above r²SCAN's, whose gap is 4.79 eV with the supercell's settings. These values leave out spin–orbit coupling, which narrows the ground state's gap by 0.05 eV. Unless it is said below, a deep level stays put while those edges move, so its depth changes by that edge's shift.", "The formation energies and levels are from single points in our DFT code with r²SCAN, at the same k-point, on the structures that VASP relaxed: the perfect cell's and the defect's at charges of +1 and −1, and also as the trapped hole distorts it. The elements' energies are our DFT code's too, as the chemical potentials are. The structures, the spins, the orbitals that decide which states count and the relaxation that follows a capture are VASP's. So are r²SCAN's own gap and band edges above, and the energy by which the perfect crystal traps a carrier, which therefore compares only roughly with the energies here.", "The level (+1/0) isn't settled, since if the localised hole comes out too deep, it comes out too near the valence band. The crossing (+1/−1) doesn't depend on that, and lies 0.43 eV above the valence-band top. At the level (0/−1) the hole is localised on a single O (one with 3 Ba, 1 In, 1 K and 1 Ta neighbours). Its energy is taken from the orbital that it empties, in the distorted cell with that orbital filled, since r²SCAN would spread it out, and moves with the valence-band top from r²SCAN to HSE06.", "At a charge of −1, it has 12 O at 2.98 to 3.01 Å, 4 In at 3.57 Å and 4 Ta at 3.58 Å, where Ba had 12 O at 2.94 Å, 4 In at 3.60 Å and 4 Ta at 3.60 Å. At a charge of +1, it has 11 O at 2.65 to 3.09 Å, where Ba had 12 O at 2.94 Å (of which 1 O is now 3.24 Å away), and 2 O atoms have moved 0.7 Å towards the defect's site, and two O have formed a bond of 1.55 Å. At a charge of 0 the defect has the localised hole. 67% of its orbital is on one O, with 19% in all on two more O nearby. The first O's bond to Ta, of 1.98 Å, lengthens by 0.13 Å, its bond to In, of 2.16 Å, lengthens by 0.04 Å, its 3 bonds to Ba, of 2.87 to 2.95 Å, lengthen by between 0.03 and 0.13 Å, and its bond to K, of 3.00 Å, shortens by 0.05 Å. Farther out, one O at 2.79 Å moves most, by 0.20 Å.", "At a charge of 0 the defect can capture an electron from the conduction-band bottom, which frees 5.22 eV. The atoms then move, by 2.7 amu^½ Å in mass-weighted distance, and give 1.03 eV to phonons, so the emission peaks at 4.19 eV. Of that relaxation, 0.36 eV is the correction for the cell's size, mostly for the ions' polarisation beyond it. The motion and its forces are only those within the cell. By the forces that set off that motion, the phonons' mean energy is 48 meV, and so the Huang–Rhys factor is 22. That makes the band 0.52 eV wide at half its height in the cold, and 0.61 eV at 300 K. The two states' parabolas cross 4.3 eV up, which is the classical barrier to capture without light. Any error in HSE06's gap passes into these energies. Stiff modes rule the phonons' mean energy, so the Huang–Rhys factor is a lower bound. The electron is taken from its band's edge, though by this method it first traps itself in this crystal, by 0.62 eV, which would lower the zero-phonon line by as much. In our tests in GaN, this method's emission peaks were 0.15 to 0.9 eV too low.", "By this method a hole also traps itself in the perfect crystal, by 0.40 eV, so no more than the rest of its depth binds it to the defect.", "These numbers aren't settled, and are only for information. Counted from the valence-band top, the runs put the level (+1/0) at 0.21 eV.", "O₂ is taken as no richer than at 1000 K and 1 bar, and all else is at 0 K. With the Fermi level less than 3.69 eV below the conduction-band bottom its energy is below zero, so it would form until it had pushed the Fermi level back.", "The charge 0 is stable by only 0.22 eV, which is within this method's error, so it may not be stable at all. This K has no valence electron left to give once the defect's charge is −1, so at +1 the further holes are on the host's atoms. Only the nearest neighbours are listed, so longer bonds may be left out. In such a compound of Ta, HSE06's gap may be too wide as well as too narrow, and the levels' depths err with it. The edges' error also passes into the formation energies of charged states, and of those with a shallow or localised carrier."]}, "run_times": {"this_property": ["Our DFT code, HSE06 single point with band energies (10 atoms, 4×4×4 k-mesh, bands at 1 k-point): 33 s on 16 vCPUs (Intel Xeon).", "Our DFT code, r²SCAN single point with band energies (10 atoms, 5×5×5 k-mesh, bands at 4 k-points): 6 s on 4 vCPUs (Intel Xeon).", "Our DFT code, r²SCAN DFPT Γ-point phonons, permittivity and Born charges with their ground state (10 atoms, 4×4×4 k-mesh, further k-points of its own for the field's response): 30 s on 4 vCPUs (AMD EPYC).", "pydefect, finite-size charge corrections, 16 runs: 2 to 3 s each on 4 vCPUs, summing to 39 s.", "Our DFT code, r²SCAN single point, 4 runs (60 atoms, 1 k-point): from 31 s to 40 s (charged cell) on 4 vCPUs (Intel Xeon), summing to 2.4 min.", "Our DFT code, r²SCAN single point with band energies (10 atoms, 5×5×5 k-mesh, bands at 16 k-points): 13 s on 4 vCPUs (Intel Xeon).", "Its runs, timed or not, include those on the perfect crystal, and any on an element, but not those behind its hull of competing phases."]}}